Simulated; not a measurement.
{"formula": "CaRh3B2", "space_group": "P6/mmm", "property": "phonon-limited electrical resistivity", "method": {"name": "Harmonic phonons and their coupling to the electrons by linear response in r²SCAN, without spin–orbit coupling, and then the Boltzmann equation, whose result our own script scales to the converged plasma energy", "program": "dft", "known_error": "In our tests it gave 0.35 to 1.6 times the measured resistivities of 37 compounds, and typically 0.85 times."}, "notes": ["The mesh of phonons stands for a supercell 11 Å wide. The electrons' smearing of 0.4 eV, with which the phonons were calculated, can hide a weak charge-density wave. For the sums over the Fermi surface, the phonons and their coupling were interpolated onto a much denser mesh.", "The resistivity that is given without an axis is the inverse of the conductivity's mean over directions, the mean free path is a mean too, and the plasma energy a root mean square.", "In our tests on 20 superconductors, λ in r²SCAN was typically 1.5 times the value inferred from experiment."], "structure": {"cell": {"a": 5.56, "c": 2.914}, "sites": [["Ca", "1a", 0, 0, 0], ["Rh", "3g", 0.5, 0, 0.5], ["B", "2c", "1/3", "2/3", 0]], "relaxed_in": "r²SCAN", "starting_structure": "a measured one from the Crystallography Open Database"}, "values": {"resistivity_300K_microohm_cm": 9.3, "resistivity_by_axis_300K_microohm_cm": {"a": 11, "c": 7.1}, "resistivity_rise_300K_percent_per_K": 0.42, "resistivity_77K_microohm_cm": 1.1, "resistivity_of_8nm_wire_along_best_of_three_axes_300K_microohm_cm": 24, "current_weighted_mean_free_path_300K_nm": 27, "drude_lifetime_300K_fs": 36, "electronic_thermal_conductivity_by_wiedemann_franz_300K_W_per_m_K": 78, "plasma_energy_eV": 3.8, "plasma_energy_by_axis_eV": {"a": 3.4, "c": 4.5}, "root_mean_square_fermi_speed_1e6_m_per_s": 0.65, "states_of_both_spins_at_fermi_level_per_eV_per_atom": 0.17, "electron_phonon_coupling_lambda": 0.14, "transport_electron_phonon_coupling": 0.14, "phonon_energy_below_which_half_of_the_transport_coupling_lies_meV": 23, "phonon_energy_below_which_half_of_the_resistivity_at_77K_lies_meV": 16}, "ground_state": {"method": "r²SCAN", "program": "dft", "energy_above_hull_meV_per_atom": 0, "magnetic_order": "none"}, "notes_on_the_results": {"notes": ["In μΩ cm, the resistivity is 1207 times the transport coupling, λ_tr, over the square of the plasma energy in eV, times 0.85 for how fully 300 K excites the phonons, and times 0.93 for the rest: the current favours the states that scatter least, and the bands change within kT of the Fermi level. The rise with temperature and the value at 77 K are by Ziman's formula, which at 77 K lay 10 to 80% above the full Boltzmann equation in our tests.", "The wire is a square one along c, the best of three directions at right angles, whose walls scatter every electron diffusely. Wires in other directions may differ: in our two tests on cubic metals, they gave up to 7% more in NiAl, and about twice as much in ReO₃.", "The mean free path isn't scaled to the converged plasma energy, and its convergence with the mesh for the Fermi surface wasn't checked. With an eighth of the points on the mesh for the Fermi surface, the resistivity comes out 2% higher, and changes by up to 5% along single directions, and the wire's differs by 14%. That is usually mostly the coarser mesh's own error, and no error bar. The density of states on the mesh for the Fermi surface is 4% above the converged one, so λ is probably about as much too high. The figure that is given for the states at the Fermi level is the converged one, and not the mesh's. The phonons' own mesh wasn't refined."]}, "run_times": {"this_property": ["r²SCAN single point, 2 runs (6 atoms): 5 s (128 k-points) and 10 s (1,377 k-points) on 4 vCPUs (AMD EPYC).", "r²SCAN relaxation (6 atoms, 637 k-points, 3 steps): 8 s on 4 vCPUs (AMD EPYC).", "r²SCAN DFPT electron–phonon coupling with its ground state, Boltzmann resistivity and Eliashberg equations (6 atoms, 432 k-points, 16-point q-mesh, 8,192-point fine k- and q-mesh): 25 min on 16 vCPUs (AMD EPYC).", "Together these used 6.6 vCPU-hours."]}}